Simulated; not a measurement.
{"formula": "SrSeO3", "space_group": "P1", "property": "effective masses", "method": {"name": "r²SCAN without spin–orbit coupling or phonons, as the bare bands' conductivity masses, averaged over each edge's carriers at 300 K", "program": "The DFT code and BoltzTraP2 26.3.1"}, "notes": ["A carrier's mass is the harmonic mean over directions.", "The distance to the next band is the least at one k-point, among the states within 0.1 eV of the edge.", "A density-of-states mass gives the effective density of states at 300 K, and can lie under the conductivity mass where a band isn't parabolic.", "Values are capped at 50 mₑ. A heavier mass is only rough, and the interpolation's noise can make it far too light.", "Coordinates of k are in the reciprocal axes of the conventional cell.", "The remaining notes are on the crystal's structure and ground state.", "The gap in r²SCAN is typically 20 to 30% too narrow, by our tests."], "caution": "Some of these results are doubtful; see the notes after them.", "values": {"electron_mass_mₑ": 4.8, "electron_masses_by_direction_mₑ": {"at 28° from [1−10]": 2.7, "at 10° from [110]": 5.5, "at 10° from the normal to the ab plane": 15}, "electron_density_of_states_mass_mₑ": 3.9, "effective_density_of_conduction_states_at_300_K_per_cm3": 2e+20, "conduction_bottom_at": "zone-boundary point k = (0.5, 0.5, −0.5)", "distance_to_the_next_conduction_band_eV": 0.07, "hole_mass_mₑ": "over 50", "hole_masses_by_direction_mₑ": {"at 7° from [110]": 22, "at 24° from a": "over 50", "at 2° from the normal to the ab plane": "over 50"}, "hole_density_of_states_mass_mₑ": 16, "effective_density_of_valence_states_at_300_K_per_cm3": 1.7e+21, "valence_top_at": "zone-boundary point k = (0, 0, 0.5)", "distance_to_the_next_valence_band_eV": 0.12}, "structure": {"cell": {"a": 5.666, "b": 9.453, "c": 12.168, "alpha": 111.78, "beta": 90.5, "gamma": 89.98}, "sites": [["Sr", "1a", 0, 0, 0], ["Sr", "1a", 0.0171, 0.6605, 0.1503], ["Sr", "1a", 0.0355, 0.9779, 0.4983], ["Sr", "1a", 0.4668, 0.9896, 0.7603], ["Sr", "1a", 0.4926, 0.3104, 0.0854], ["Sr", "1a", 0.5264, 0.0254, 0.2701], ["Se", "1a", 0.0111, 0.7523, 0.6544], ["Se", "1a", 0.0334, 0.3017, 0.268], ["Se", "1a", 0.4642, 0.2394, 0.5548], ["Se", "1a", 0.5195, 0.7834, 0.9842], ["Se", "1a", 0.5309, 0.7005, 0.3278], ["Se", "1a", 0.9825, 0.2705, 0.8669], ["O", "1a", 0.0755, 0.4345, 0.2086], ["O", "1a", 0.1028, 0.8334, 0.7978], ["O", "1a", 0.2128, 0.1918, 0.9179], ["O", "1a", 0.2413, 0.172, 0.1886], ["O", "1a", 0.2414, 0.7939, 0.5839], ["O", "1a", 0.2667, 0.1742, 0.4404], ["O", "1a", 0.2817, 0.8294, 0.0745], ["O", "1a", 0.3022, 0.8166, 0.3244], ["O", "1a", 0.3763, 0.1362, 0.6359], ["O", "1a", 0.5442, 0.5837, 0.1825], ["O", "1a", 0.5401, 0.9404, 0.948], ["O", "1a", 0.7098, 0.1492, 0.4838], ["O", "1a", 0.7496, 0.8289, 0.0835], ["O", "1a", 0.7565, 0.1852, 0.9123], ["O", "1a", 0.7666, 0.8153, 0.3323], ["O", "1a", 0.785, 0.2046, 0.1957], ["O", "1a", 0.8158, 0.8837, 0.6425], ["O", "1a", 0.9756, 0.4505, 0.9619]], "relaxed_in": "r²SCAN", "starting_structure": "a calculated one from the Alexandria database"}, "ground_state": {"method": "r²SCAN", "program": "dft", "energy_above_hull_meV_per_atom": 35, "magnetic_order": "none"}, "notes_on_the_results": {"notes": ["Holes, whose edge lies at the zone-boundary point k = (0, 0, 0.5): 21.5 mₑ at 7° from [110], 190 at 24° from a and 1300 at 2° from the normal to the ab plane, with a harmonic mean of 57. Their density-of-states mass, with all bands and valleys, is 16.4 mₑ. At the edge's own wavevector, the next band lies 0.19 eV lower. Among the states within 0.1 eV of the edge, that vertical distance falls to about 0.12 eV.", "The remaining notes are on the crystal's structure and ground state.", "The crystal lies 35 meV per atom above another structure of this formula, a measured one (COD 2213989) in space group P2_1/m."], "on_the_method": {"known_error": "We have no test on bands as narrow as its electrons' and holes', whose masses depend strongly on the functional, and whose real carriers often hop as small polarons."}}, "run_times": {"this_property": ["r²SCAN single point with band energies, 5 runs (30 atoms, 16 k-points): from 16 s (bands at 1 k-point) to 5.4 min (bands at 293 k-points) on 16 vCPUs (Intel Xeon), summing to 15 min.", "BoltzTraP2, band interpolation and Boltzmann transport (30 atoms, 10 bands, 303 irreducible k-points): 4 s on 4 vCPUs (Intel Xeon).", "Together these used 4.0 vCPU-hours."]}}